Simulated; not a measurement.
{"formula": "Fr2NbBr5Cl", "space_group": "I4mm", "property": "band gap", "method": {"name": "HSE06, without phonons or spin–orbit coupling", "program": "dft", "known_error": "In our one test on a magnet of a 4d or 5d metal HSE06's gap was about 2 eV wider than the measured one, and in 44 magnetic insulators of 3d metals it missed by 0.7 eV on average."}, "notes": ["Whether the gap is direct is judged in the zone of the magnetic cell, which is twice as large as the crystal's primitive cell and folds its bands.", "Spin–orbit coupling, which is left out, may change this gap.", "An atomic sphere holds only a third to three quarters of a 4d or 5d ion's spin.", "The remaining notes are on the crystal's structure and ground state.", "Nearly all the compounds of Fr from which the hull is built are copies of like elements' compounds, so a missing competing phase is likelier than usual.", "r²SCAN+rVV10 can choose the wrong magnetic order, or give one to a crystal that really has none."], "values": {"band_gap_eV": 1.51, "gap_type": "direct", "least_direct_gap_eV": 1.51, "band_gap_with_spin_orbit_eV": null, "sizes_of_the_largest_moments_within_atomic_spheres_μB": {"Nb": 0.63}}, "structure": {"cell": {"a": 7.738, "c": 10.433}, "sites": [["Fr", "4b", 0, 0.5, 0], ["Nb", "2a", 0, 0, 0.2483], ["Br", "2a", 0, 0, 0.4934], ["Br", "8c", 0.2383, 0.2383, 0.25], ["Cl", "2a", 0, 0, 0.02]], "relaxed_in": "r²SCAN+rVV10", "starting_structure": "a guess, made by putting other elements into another crystal's structure, with its cell estimated from like compounds, by learned potentials and a fit to DFT's volumes"}, "ground_state": {"method": "r²SCAN+rVV10", "program": "dft", "energy_above_hull_meV_per_atom": 1, "band_gap_eV": 0.42, "band_gap_with_spin_orbit_eV": 0.41, "magnetic_order": "antiferromagnetic"}, "notes_on_the_results": {"notes": ["HSE06 with spin–orbit coupling isn't set up here for magnets. The change that the coupling makes in r²SCAN+rVV10 would leave a gap of 1.51 eV, but what it does to this partly filled shell there needn't hold in HSE06."]}, "run_times": {"this_property": ["HSE06 single point with band energies (18 atoms, 8 k-points, bands at 1 k-point, spin-polarised): 32 s on 32 vCPUs (Intel Xeon)."]}}